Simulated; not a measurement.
{"formula": "ZrPtAl", "space_group": "P-62m", "property": "shifts of the vibrations at Γ with pressure", "method": {"name": "harmonic modes at Γ, from force constants by perturbation theory in r²SCAN, in cells with 2% less and more volume, with the shape and atoms relaxed", "program": "The DFT code, with our own scripts for the modes and their slopes", "known_error": "In our only test on a metal, Sb, the slope was nearly twice the measured one, while in 14 insulators without moments, half of 62 measured slopes, all under 10 cm⁻¹ per GPa, were met within 0.4."}, "notes": ["A Grüneisen parameter is −d ln ν/d ln V, and a slope is that times the frequency over the bulk modulus, both at zero pressure and 0 K.", "In our tests, two codes' Grüneisen parameters differed by up to 0.15 for lines above 170 cm⁻¹, and mostly by up to 0.4 for those from 90 to 150, and none under 90 was compared. For a line near 90 cm⁻¹ that pressure softens fast, they were −5.9 and −4.4.", "In our tests on 20 non-magnetic metals in r²SCAN, 1.5 times the k-points along each axis changed the highest line's Grüneisen parameter by 3% or less in 18, and by 10 and 14% in the other two.", "The k-points can move a metal's low modes far: in our tests a denser mesh raised one by half in one metal, and made a large imaginary one real in another.", "The values leave out spin–orbit coupling."], "caution": "Some of these results are doubtful; see the notes after them.", "values": {"highest_mode_slope_cm-1_per_GPa": 4.6, "highest_mode_gruneisen_parameter": 2.21, "least_gruneisen_parameter_of_modes_from_50_cm-1": 1.2, "modes": [{"frequency_cm-1": 89, "symmetry": "A1″", "allowed_in": "neither Raman nor infrared", "gruneisen_parameter": 3.0, "slope_cm-1_per_GPa": 1.6, "kinetic_energy_and_motion": "Pt 100%"}, {"frequency_cm-1": 100, "symmetry": "E′", "allowed_in": "Raman and infrared", "gruneisen_parameter": 1.2, "slope_cm-1_per_GPa": 0.7, "kinetic_energy_and_motion": "Pt 94%"}, {"frequency_cm-1": 101, "symmetry": "A2″", "allowed_in": "infrared", "gruneisen_parameter": 2.1, "slope_cm-1_per_GPa": 1.3, "kinetic_energy_and_motion": "Pt 92%"}, {"frequency_cm-1": 112, "symmetry": "E′", "allowed_in": "Raman and infrared", "gruneisen_parameter": 2.1, "slope_cm-1_per_GPa": 1.4, "kinetic_energy_and_motion": "Pt 96%"}, {"frequency_cm-1": 138, "symmetry": "E″", "allowed_in": "Raman", "gruneisen_parameter": 2.7, "slope_cm-1_per_GPa": 2.3, "kinetic_energy_and_motion": "Zr 99%"}, {"frequency_cm-1": 139, "symmetry": "E′", "allowed_in": "Raman and infrared", "gruneisen_parameter": 2.4, "slope_cm-1_per_GPa": 2.0, "kinetic_energy_and_motion": "Zr 71%, Pt 29%"}, {"frequency_cm-1": 140, "symmetry": "A1′", "allowed_in": "Raman", "gruneisen_parameter": 1.7, "slope_cm-1_per_GPa": 1.4, "kinetic_energy_and_motion": "Zr 96%"}, {"frequency_cm-1": 151, "symmetry": "A2″", "allowed_in": "infrared", "gruneisen_parameter": 2.4, "slope_cm-1_per_GPa": 2.2, "kinetic_energy_and_motion": "Zr 61%, Pt 39%"}, {"frequency_cm-1": 166, "symmetry": "A2′", "allowed_in": "neither Raman nor infrared", "gruneisen_parameter": 2.4, "slope_cm-1_per_GPa": 2.5, "kinetic_energy_and_motion": "Zr 87%"}, {"frequency_cm-1": 171, "symmetry": "E′", "allowed_in": "Raman and infrared", "gruneisen_parameter": 1.8, "slope_cm-1_per_GPa": 1.9, "kinetic_energy_and_motion": "Zr 84%"}, {"frequency_cm-1": 270, "symmetry": "E′", "allowed_in": "Raman and infrared", "gruneisen_parameter": 1.9, "slope_cm-1_per_GPa": 3.1, "kinetic_energy_and_motion": "Al 86%"}, {"frequency_cm-1": 272, "symmetry": "A2′", "allowed_in": "neither Raman nor infrared", "gruneisen_parameter": 1.45, "slope_cm-1_per_GPa": 2.4, "kinetic_energy_and_motion": "Al 87%"}, {"frequency_cm-1": 280, "symmetry": "E″", "allowed_in": "Raman", "gruneisen_parameter": 1.7, "slope_cm-1_per_GPa": 2.9, "kinetic_energy_and_motion": "Al 99%"}, {"frequency_cm-1": 299, "symmetry": "E′", "allowed_in": "Raman and infrared", "gruneisen_parameter": 2.08, "slope_cm-1_per_GPa": 3.8, "kinetic_energy_and_motion": "Al 95%"}, {"frequency_cm-1": 303, "symmetry": "A2″", "allowed_in": "infrared", "gruneisen_parameter": 1.73, "slope_cm-1_per_GPa": 3.2, "kinetic_energy_and_motion": "Al 86%"}, {"frequency_cm-1": 341, "symmetry": "A1′", "allowed_in": "Raman", "gruneisen_parameter": 2.21, "slope_cm-1_per_GPa": 4.6, "kinetic_energy_and_motion": "Al 96%"}], "bulk_modulus_GPa": 165, "percent_change_of_axes_for_1_percent_of_volume": {"a": 0.4, "c": 0.2}}, "structure": {"cell": {"a": 6.801, "c": 3.984}, "sites": [["Zr", "3f", 0.4145, 0, 0], ["Pt", "1a", 0, 0, 0], ["Pt", "2d", "1/3", "2/3", 0.5], ["Al", "3g", 0.7524, 0, 0.5]], "relaxed_in": "r²SCAN", "starting_structure": "a calculated one from the Materials Project"}, "ground_state": {"method": "r²SCAN", "program": "dft", "energy_above_hull_meV_per_atom": 0, "magnetic_order": "none"}, "notes_on_the_results": {"notes": ["If it's really a metal, free electrons largely hide the infrared lines.", "A separate calculation of its harmonic spectrum, by frozen waves, found no imaginary mode at its own wavevectors."]}, "run_times": {"this_property": ["r²SCAN relaxation in a fixed cell, 5 runs (9 atoms, 832 k-points): from 10 s (1 step) to 16 s (3 steps) on 16 vCPUs (AMD EPYC), summing to 63 s.", "r²SCAN DFPT Γ-point phonons with their ground state, 3 runs (9 atoms, 832 k-points): 11 to 12 min each on 16 vCPUs (AMD EPYC), summing to 33 min.", "Together these used 9.1 vCPU-hours."]}}